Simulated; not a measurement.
{"formula": "TlS", "space_group": "I4/mcm", "property": "relaxed structure and ground state", "method": {"name": "rev-vdW-DF2", "program": "VASP 6.6.1", "in_general": "The crystal is relaxed with density functional theory in VASP, a plane-wave PAW code, using rev-vdW-DF2, a nonlocal van der Waals functional, with spin. DFT starts from a learned potential's guess (PET-MAD or PET-OMat) where that lies near the starting structure, and from the starting structure too where the guess goes far. A few collinear magnetic orders are tried wherever a moment survives, and the relaxation keeps the starting symmetry unless such an order lowers it. All this is at 0 K, for perfectly ordered crystals, without zero-point energy, spin–orbit coupling or a Hubbard U. VASP gives the energies, forces and stresses, and our own optimiser moves the atoms and the cell, with the stress corrected for the finite cutoff.", "caveats": ["Spin–orbit coupling, which is left out, may narrow or close this gap. In our tests on 202 insulators with thallium, pooled over methods from PBE and r²SCAN to hybrids and G₀W₀, it took 0.15 eV off the gap in the median, and up to 1.0."]}, "structure": {"cell": {"a": 7.8, "c": 6.909}, "sites": [["Tl", "4a", 0, 0, 0.25], ["Tl", "4b", 0, 0.5, 0.25], ["S", "8h", 0.1759, 0.6759, 0]], "relaxed_in": "rev-vdW-DF2", "starting_structure": "a measured one from the Crystallography Open Database", "before_relaxation": {"space_group": "I4/mcm", "cell": {"a": 7.786, "c": 6.8}, "sites": [["Tl", "4a", 0, 0, 0.25], ["Tl", "4b", 0, 0.5, 0.25], ["S", "8h", 0.179, 0.679, 0]]}}, "values": {"volume_Å3_per_atom": 26.27, "density_g_per_cm3": 7.47, "formation_energy_eV_per_atom": -0.247, "band_gap_eV": 0.31, "least_direct_gap_eV": 0.89, "magnetic_order": "none"}, "measured": ["Measured at an unlisted temperature: a = 7.786 Å and c = 6.800 Å (Hahn and Klingler, Zeitschrift für anorganische und allgemeine Chemie 260, 110, 1949; COD 1538054). The relaxed volume is 2.0% larger. In the measured cell, the relaxed fractional coordinates put every atom within 0.04 Å of its measured place."], "notes_on_the_results": {"notes": ["Relaxed TlS: space group I4/mcm, 8 atoms in the primitive cell, 26.27 Å³ per atom, 7.47 g/cm³", "Neighbours: Tl1 has 8 S at 3.35 Å and 2 Tl at 3.45 Å. Tl2 has 4 S at 2.60 Å [TlS₄ tetrahedron, angles 97 to 116°]. S has 6 Tl (2 at 2.60 and 4 at 3.35 Å, the nearest two 83° apart).", "Formation energy: −0.247 eV per atom, from hcp Tl (space group P6_3/mmc) and orthorhombic S₈ (space group Fddd).", "Magnetism: no moments survive from a start with parallel spins.", "Band gap (rev-vdW-DF2): 0.31 eV, indirect, from the zone-boundary point k = (1, 0, 0) to a point near k = (0.5, 0.5, 0.26). The least direct gap is 0.89 eV, at a point near k = (0, 0, 0.85). Spin–orbit coupling, which is left out, may narrow or close this gap. In our tests on 202 insulators with thallium, pooled over methods from PBE and r²SCAN to hybrids and G₀W₀, it took 0.15 eV off the gap in the median, and up to 1.0. Here k is in the reciprocal axes of the conventional cell."]}, "run_times": {"this_calculation": ["VASP, rev-vdW-DF2 single point (8 atoms, 3×3×3 k-mesh, spin-polarised, light settings): 35 s on 16 vCPUs (Intel Xeon).", "The learned potential PET-OMat, finite-difference Hessian to precondition DFT's relaxation, 2 runs (8 atoms): 10 to 12 s each on 4 vCPUs (AMD EPYC).", "VASP, rev-vdW-DF2 relaxation, 2 runs (8 atoms): 1.8 min (5×5×5 k-mesh, 3 steps) and 2.8 min (3×3×3 k-mesh, 4 steps) on 16 vCPUs (Intel Xeon).", "VASP, rev-vdW-DF2 single point with band energies (8 atoms, 5×5×5 k-mesh, bands at 91 k-points): 1.7 min on 16 vCPUs (Intel Xeon).", "Together these used 1.9 vCPU-hours."]}}